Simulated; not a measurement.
{"formula": "Tl2PtU3O12", "space_group": "R-3m", "property": "Bader charges", "method": {"name": "r²SCAN, with Bader's analysis of the density", "program": "our DFT code", "known_error": "In our tests on over 100 crystals, our DFT code's and VASP's mean charges of an element differed by 0.01 e in the median, and by about 0.3 e at most, in perchlorates, where our DFT code's match a calculation with all the electrons."}, "notes": ["Sites are numbered by element in the order of the structure's list, and are given only where an element's atoms differ by 0.05 e or more.", "A Bader charge is not an oxidation state: in a salt it's usually smaller, and in an alloy it also counts how the atoms share the space.", "Our own script averages the atoms' charges, and gives any maximum of the density on a bond between two like atoms of a non-metal or metalloid to those atoms.", "The values leave out spin–orbit coupling.", "The remaining notes are on the crystal's structure and ground state.", "Where empty 5f levels set the gap, that in r²SCAN can be far narrower than a hybrid functional's, and we haven't tested it against measurement.", "With spin–orbit coupling a gap in r²SCAN is usually too narrow, so it needn't be nearer the real one than the gap without."], "values": {"mean_charges_e": {"Tl": 0.85, "Pt": 1.81, "U": 3.02, "O": -1.05}, "charges_of_unlike_sites_e": {"O1": -0.99, "O2": -1.11}, "mean_basin_volumes_Å3": {"Tl": 36.8, "Pt": 12.2, "U": 14.4, "O": 15.8}}, "structure": {"cell": {"a": 7.902, "c": 17.974}, "sites": [["Tl", "6c", 0, 0, 0.338], ["Pt", "3a", 0, 0, 0], ["U", "9d", 0.5, 0, 0.5], ["O", "18h", 0.1202, 0.8798, 0.9388], ["O", "18h", 0.122, 0.878, 0.1975]], "relaxed_in": "r²SCAN", "starting_structure": "a calculated one from the Alexandria database"}, "ground_state": {"method": "r²SCAN", "program": "our DFT code", "energy_above_hull_meV_per_atom": 65, "magnetic_order": "none"}, "run_times": {"this_property": ["Our DFT code, r²SCAN single point with Bader charges (18 atoms, 5×5×5 k-mesh): 71 s on 4 vCPUs (Intel Xeon)."]}}